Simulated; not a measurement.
{"material": "amorphous Er₀.₆Al₀.₄O₁.₀₉N₀.₂₇ on GaN", "family": "amorphous insulators on GaN and silicon carbide", "design": {"channel": "GaN", "host": "Er", "guest": "Al", "share": 0.4, "nitrogen": 0.2}, "what": "one cell of amorphous Er₀.₆Al₀.₄O₁.₀₉N₀.₂₇", "formula": "Al19Er28N13O51", "method": "Quenched from the melt with the learned potential PET-MAD, which also gave the vibrations, and relaxed with its cell in r²SCAN (our DFT code). The gap with vibrations is from one snapshot, so its difference from the gap at rest is noisy. A gap is at Γ. It passes over one filled level for every 20 anions, and up to as many empty ones that are spread over fewer than ten atoms. The optical permittivity is from r²SCAN in VASP.", "check_against_measurements": {"summary": "Barriers for holes were compared with 18 photoemission values from three groups, mostly of simple oxides on GaN. A change of insulator within one group's values was 0.63 eV off, against 1.03 eV for predicting no change, but among the metal oxides alone it was hardly better than predicting no change. Barriers for electrons failed the same check (1.6 eV off, no better than no change), and oxynitrides, the interface's own dipole and the other properties are unchecked.", "properties": {"barrier for holes": {"bar": "missed, with an error in a change of 0.63 eV, where 0.5 was allowed and predicting no change gives 1.03", "least_change_taken_as_resolved": "0.65 eV"}}, "failed": {"barrier for electrons": "an error in a change of 1.63 eV, against a bar of 0.50 and 1.60 for predicting no change"}}, "known_limit": "Against 12 measured cases on GaN and SiC, ten of this method's conduction edges were within about 0.8 eV, as often high as low. MgO's was about 3 eV too low, and that of an oxide of Al and Ti 1.5 eV too high. So a change in the barrier for electrons between insulators was no better than predicting none. Where our DFT code holds a lanthanide's 4f shell in the core, it uses pslibrary's PAW files with an added f projector. That projector was set by agreement with VASP, so a repeat in VASP isn't wholly independent.", "caveats": ["The learned potential treated Er as Y. DFT has Er with its 4f shell in the core, so the edges leave out any 4f levels.", "By our own rule, a cell is partly crystallised if its cations' strongest Bragg peak is over half a perfect crystal's. Glassy ones have 0.15 to 0.4 of it, and some lie between.", "The hybrid's gaps of these glasses can miss those of real films by about 2 eV either way. Silica's is 9.9 eV against a measured 8.9 (Afanas'ev and Stesmans, 2000), and MgO's barriers on GaN are 2.3 eV for holes and 0.1 for electrons, against a measured 1.2 and 2.8 (Supardan and colleagues, 2019)."], "quench_ps": 13.8, "partly_crystallised": false, "density_g_cm3": 6.929, "optical_permittivity_zz": 3.853, "gap_ev": {"r2scan": 3.139, "hse06": 3.982, "dielectric_dependent_pbe0": 4.791, "dielectric_dependent_pbe0_with_vibrations": 4.493}, "cations": {"Al": {"anions_around": 4.0, "median_bond_angstrom": 1.802}, "Er": {"anions_around": 6.286, "median_bond_angstrom": 2.28}}, "largest_force_left_ev_angstrom": 0.048, "structure_from_learned_potential": {"lattice_angstrom": [[11.545, 0.0, 0.0], [0.0, 11.545, 0.0], [0.0, 0.0, 11.545]], "sites_fractional": [["O", 0.7501, 0.2365, 0.5155], ["O", 0.7666, 0.6971, 0.4719], ["O", 0.1927, 0.7882, 0.4553], ["O", 0.1699, 0.1594, 0.1736], ["Er", 0.4705, 0.2726, 0.8416], ["Er", 0.6788, 0.2857, 0.3428], ["Al", 0.9765, 0.769, 0.1495], ["Er", 0.5823, 0.1351, 0.5925], ["O", 0.3603, 0.4407, 0.4922], ["Er", 0.075, 0.9206, 0.8206], ["N", 0.3467, 0.2685, 0.006], ["Er", 0.2293, 0.9571, 0.1139], ["Er", 0.3889, 0.876, 0.4236], ["O", 0.9826, 0.7089, 0.298], ["O", 0.9666, 0.2925, 0.9954], ["Er", 0.9311, 0.2264, 0.811], ["Al", 0.4603, 0.2006, 0.0852], ["O", 0.5528, 0.2966, 0.1563], ["O", 0.9661, 0.4808, 0.1378], ["Al", 0.1992, 0.3304, 0.6692], ["O", 0.6697, 0.1153, 0.2487], ["Al", 0.042, 0.681, 0.9056], ["O", 0.3422, 0.374, 0.724], ["Al", 0.8491, 0.7215, 0.6064], ["O", 0.8322, 0.9366, 0.3376], ["O", 0.5356, 0.4392, 0.3243], ["Al", 0.8132, 0.06, 0.2546], ["Er", 0.5563, 0.7027, 0.6927], ["O", 0.7793, 0.3367, 0.1778], ["N", 0.998, 0.5255, 0.8614], ["O", 0.7683, 0.2867, 0.8767], ["O", 0.9274, 0.8506, 0.5663], ["N", 0.7308, 0.9989, 0.6134], ["Al", 0.1069, 0.5361, 0.1247], ["O", 0.4684, 0.5602, 0.1072], ["O", 0.9383, 0.7884, 0.8723], ["N", 0.9557, 0.6066, 0.5891], ["O", 0.2242, 0.9859, 0.7103], ["O", 0.1793, 0.2569, 0.5386], ["Er", 0.1671, 0.2183, 0.9871], ["Er", 0.1605, 0.6728, 0.6191], ["Er", 0.9376, 0.2419, 0.4899], ["O", 0.5898, 0.2885, 0.6943], ["Er", 0.1996, 0.4819, 0.8513], ["O", 0.5481, 0.9473, 0.3578], ["O", 0.5538, 0.1376, 0.9822], ["O", 0.3542, 0.6269, 0.6811], ["N", 0.5647, 0.4192, 0.9385], ["Er", 0.3352, 0.7435, 0.8662], ["N", 0.5573, 0.6999, 0.9154], ["Er", 0.7154, 0.2098, 0.0503], ["Al", 0.7069, 0.4295, 0.8801], ["Er", 0.7127, 0.4048, 0.6186], ["O", 0.7233, 0.9317, 0.9007], ["O", 0.0011, 0.3865, 0.3761], ["O", 0.4445, 0.8563, 0.7548], ["O", 0.5289, 0.7612, 0.5029], ["Er", 0.9684, 0.3006, 0.1991], ["Al", 0.3776, 0.9831, 0.7041], ["O", 0.3996, 0.0138, 0.5576], ["Er", 0.1859, 0.417, 0.4156], ["Er", 0.2014, 0.0734, 0.5382], ["Al", 0.2886, 0.1522, 0.2702], ["O", 0.9152, 0.3505, 0.6667], ["N", 0.2039, 0.5259, 0.2529], ["O", 0.1686, 0.4245, 0.0357], ["Er", 0.603, 0.5964, 0.4159], ["O", 0.3632, 0.8774, 0.0001], ["N", 0.1442, 0.4766, 0.6472], ["O", 0.5514, 0.5251, 0.6012], ["Er", 0.0102, 0.8956, 0.3932], ["Al", 0.8941, 0.9997, 0.5997], ["O", 0.3425, 0.5641, 0.9264], ["O", 0.8411, 0.7974, 0.0854], ["Al", 0.4023, 0.4897, 0.6309], ["O", 0.1383, 0.0254, 0.9626], ["O", 0.4668, 0.0866, 0.7702], ["O", 0.131, 0.2732, 0.797], ["Al", 0.7559, 0.9197, 0.0557], ["Al", 0.4381, 0.3495, 0.397], ["Er", 0.1908, 0.715, 0.2743], ["Al", 0.7671, 0.9224, 0.7546], ["Al", 0.5568, 0.0142, 0.2235], ["Al", 0.9864, 0.4914, 0.6947], ["O", 0.0795, 0.8816, 0.2053], ["O", 0.9126, 0.0212, 0.7569], ["N", 0.1552, 0.7315, 0.8029], ["Er", 0.7694, 0.6898, 0.8938], ["Al", 0.4931, 0.5578, 0.9512], ["O", 0.3179, 0.2987, 0.3098], ["N", 0.6037, 0.9194, 0.1066], ["Er", 0.5089, 0.7511, 0.1362], ["N", 0.7416, 0.7692, 0.714], ["N", 0.0096, 0.0632, 0.5148], ["O", 0.7844, 0.506, 0.9933], ["O", 0.5179, 0.2324, 0.4412], ["Al", 0.9305, 0.4519, 0.989], ["Er", 0.9012, 0.5674, 0.4016], ["O", 0.4145, 0.0911, 0.1891], ["O", 0.8272, 0.0516, 0.1004], ["O", 0.7388, 0.5238, 0.7666], ["Er", 0.3397, 0.4258, 0.1338], ["O", 0.7459, 0.4606, 0.4299], ["O", 0.6357, 0.6504, 0.2385], ["Er", 0.5277, 0.9529, 0.9226], ["Er", 0.6402, 0.4786, 0.1429], ["Er", 0.6922, 0.8746, 0.4605], ["O", 0.2575, 0.0334, 0.3599], ["O", 0.8881, 0.1772, 0.314], ["O", 0.3511, 0.8081, 0.2419], ["N", 0.0861, 0.6834, 0.0648]]}, "structure_after_r2scan": {"lattice_angstrom": [[11.361, 0.108, 0.049], [0.108, 11.492, -0.134], [0.049, -0.134, 11.372]], "sites_fractional": [["O", 0.751, 0.2339, 0.5132], ["O", 0.7703, 0.6967, 0.4629], ["O", 0.1951, 0.7915, 0.4563], ["O", 0.1607, 0.1704, 0.1764], ["Er", 0.4731, 0.272, 0.8426], ["Er", 0.6812, 0.2866, 0.3409], ["Al", 0.9759, 0.7697, 0.1524], ["Er", 0.5838, 0.1369, 0.591], ["O", 0.36, 0.4438, 0.4942], ["Er", 0.0722, 0.9234, 0.8225], ["N", 0.3448, 0.2687, 0.0048], ["Er", 0.2297, 0.9599, 0.1199], ["Er", 0.3896, 0.8754, 0.4242], ["O", 0.9848, 0.7124, 0.3016], ["O", 0.9734, 0.2938, 0.9938], ["Er", 0.9362, 0.2269, 0.8077], ["Al", 0.4588, 0.1991, 0.0849], ["O", 0.5504, 0.2959, 0.1571], ["O", 0.9628, 0.4819, 0.1457], ["Al", 0.2063, 0.3302, 0.6679], ["O", 0.6694, 0.1155, 0.247], ["Al", 0.0414, 0.6841, 0.9062], ["O", 0.3485, 0.3753, 0.7267], ["Al", 0.8518, 0.7199, 0.5999], ["O", 0.8328, 0.9368, 0.3395], ["O", 0.5383, 0.4403, 0.3253], ["Al", 0.8155, 0.0579, 0.2534], ["Er", 0.5525, 0.7067, 0.6903], ["O", 0.7791, 0.3342, 0.1745], ["N", 0.9974, 0.5277, 0.8629], ["O", 0.7725, 0.2809, 0.8814], ["O", 0.9305, 0.8506, 0.569], ["N", 0.7281, 0.9963, 0.6142], ["Al", 0.1045, 0.5373, 0.1319], ["O", 0.4603, 0.5606, 0.1076], ["O", 0.9334, 0.7909, 0.8723], ["N", 0.9598, 0.6023, 0.5807], ["O", 0.2184, 0.9906, 0.7114], ["O", 0.1847, 0.2553, 0.5353], ["Er", 0.1668, 0.2154, 0.9866], ["Er", 0.1633, 0.6732, 0.6202], ["Er", 0.9383, 0.2414, 0.4866], ["O", 0.5949, 0.2893, 0.6959], ["Er", 0.1971, 0.4737, 0.8573], ["O", 0.5481, 0.9507, 0.3621], ["O", 0.556, 0.1352, 0.9807], ["O", 0.355, 0.6342, 0.6776], ["N", 0.5639, 0.4171, 0.9404], ["Er", 0.3328, 0.7439, 0.8649], ["N", 0.5565, 0.6964, 0.9135], ["Er", 0.7169, 0.2031, 0.0509], ["Al", 0.7081, 0.4237, 0.8807], ["Er", 0.7142, 0.4038, 0.6156], ["O", 0.7172, 0.93, 0.8993], ["O", 0.0037, 0.3821, 0.3748], ["O", 0.4418, 0.8593, 0.7566], ["O", 0.5293, 0.7617, 0.5003], ["Er", 0.9723, 0.2984, 0.1979], ["Al", 0.3744, 0.9867, 0.7047], ["O", 0.3951, 0.0151, 0.5562], ["Er", 0.1837, 0.4213, 0.4227], ["Er", 0.1989, 0.0726, 0.5378], ["Al", 0.2825, 0.1573, 0.272], ["O", 0.9177, 0.3483, 0.6645], ["N", 0.2021, 0.5291, 0.2618], ["O", 0.1691, 0.4241, 0.0412], ["Er", 0.6073, 0.5966, 0.4143], ["O", 0.3607, 0.8766, 0.0026], ["N", 0.1485, 0.4766, 0.6479], ["O", 0.5553, 0.5269, 0.6027], ["Er", 0.0116, 0.8951, 0.3959], ["Al", 0.8926, 0.0025, 0.6018], ["O", 0.3386, 0.5662, 0.9185], ["O", 0.8388, 0.7922, 0.0873], ["Al", 0.4043, 0.4924, 0.6335], ["O", 0.1399, 0.0248, 0.9668], ["O", 0.4668, 0.0892, 0.7689], ["O", 0.1364, 0.2757, 0.7976], ["Al", 0.7548, 0.9153, 0.0532], ["Al", 0.4391, 0.3514, 0.3969], ["Er", 0.1929, 0.7184, 0.2744], ["Al", 0.7634, 0.9172, 0.7528], ["Al", 0.5547, 0.0147, 0.2261], ["Al", 0.9876, 0.491, 0.6922], ["O", 0.0801, 0.8832, 0.2067], ["O", 0.9138, 0.0277, 0.7597], ["N", 0.153, 0.7384, 0.801], ["Er", 0.7688, 0.6818, 0.8876], ["Al", 0.4892, 0.5565, 0.9498], ["O", 0.3168, 0.3035, 0.3095], ["N", 0.6012, 0.917, 0.1069], ["Er", 0.5087, 0.7498, 0.1324], ["N", 0.7391, 0.7637, 0.7096], ["N", 0.0077, 0.0646, 0.5149], ["O", 0.7815, 0.506, 0.9957], ["O", 0.5204, 0.234, 0.4409], ["Al", 0.9301, 0.4531, 0.9927], ["Er", 0.9048, 0.5641, 0.3929], ["O", 0.4101, 0.0917, 0.1883], ["O", 0.8294, 0.0466, 0.0969], ["O", 0.7462, 0.5162, 0.7675], ["Er", 0.3382, 0.4239, 0.1398], ["O", 0.7501, 0.4592, 0.4285], ["O", 0.6323, 0.6474, 0.2366], ["Er", 0.5231, 0.9531, 0.9241], ["Er", 0.6355, 0.4745, 0.141], ["Er", 0.6924, 0.873, 0.4581], ["O", 0.252, 0.0351, 0.3558], ["O", 0.8893, 0.1778, 0.3101], ["O", 0.3528, 0.8099, 0.242], ["N", 0.0882, 0.6819, 0.0664]]}, "run_times": ["r²SCAN and HSE06 on the channel's crystal in our DFT code (4 atoms): 11 s on 16 vCPUs (Intel Xeon).", "melt, quench and vibrations of the glass with PET-MAD, 6 runs (111 atoms): 1,157 to 2,436 s each on 4 vCPUs (AMD EPYC, Intel Xeon).", "r²SCAN relaxation of the glass in our DFT code, 6 runs (111 atoms): 177 to 427 s each on 16 vCPUs (AMD EPYC, Intel Xeon).", "levels of the glass in our DFT code, once with HSE06 and twice with dielectric-dependent PBE0, 6 runs (111 atoms): 336 to 546 s each on 16 vCPUs (Intel Xeon).", "melt and quench of the insulator on the channel with PET-MAD, 10 runs (294 atoms): 498 to 1,694 s each on 16 vCPUs (AMD EPYC, Intel Xeon).", "r²SCAN relaxation of the stack in our DFT code, 10 runs (384 atoms): 398 to 1,455 s each on 16 vCPUs (Intel Xeon)."]}